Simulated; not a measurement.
{"material": "amorphous Al₆₈Hf₁₉Si₁₃ oxide", "nominal_atomic_percent": {"Al": 25.56, "Hf": 7.14, "O": 62.41, "Si": 4.89}, "how_its_cells_were_made": "The learned potential PET-MAD-S 1.6 cooled 6 melts of about 102 atoms (starting temperature 2900 to 3600 K) at 63 to 79 K/ps, with its pressure corrected to DFT's, to 45% of their starting temperature, and then to 300 K in a few ps. VASP, in r²SCAN+rVV10 without spin, then relaxed each glass's atoms and volume at 0 K. Springs kept the hot anions from pairing. So fast a quench leaves more disorder than a real glass has, and the composition may really crystallise or unmix.", "cell": "Number 4 of 6. One cell's values scatter about the glass's.", "atoms_in_the_cell": {"Al": 26, "Hf": 8, "O": 65, "Si": 5}, "structure": {"method": "A learned potential's quench, last relaxed in r²SCAN+rVV10 by our DFT code.", "cubic_cell_side_angstrom": 10.584, "positions_angstrom": {"Al": [[1.8, 5.44, 3.51], [0.29, 2.2, 6.04], [9.88, 9.64, 6.99], [6.47, 9.24, 3.56], [9.42, 4.88, 3.11], [4.0, 0.2, 7.29], [0.06, 2.41, 2.95], [7.05, 8.0, 6.32], [6.77, 6.49, 3.63], [0.93, 9.06, 9.61], [2.22, 8.01, 6.08], [8.12, 5.62, 0.64], [6.53, 2.37, 7.51], [6.58, 9.89, 8.49], [8.59, 0.11, 1.61], [4.12, 3.21, 4.02], [1.15, 4.38, 9.62], [3.9, 2.76, 9.33], [7.67, 0.08, 5.96], [9.38, 7.7, 4.69], [2.55, 3.4, 1.5], [1.34, 1.55, 8.32], [5.18, 6.55, 0.94], [0.3, 1.49, 0.19], [7.56, 8.5, 0.22], [10.23, 7.7, 1.85]], "Hf": [[4.12, 7.54, 8.26], [2.96, 4.61, 6.88], [9.42, 6.72, 8.39], [5.47, 1.67, 1.76], [7.51, 3.19, 4.53], [3.53, 8.11, 3.07], [0.34, 10.22, 4.16], [2.21, 6.81, 0.42]], "O": [[6.62, 9.45, 5.33], [10.36, 8.46, 3.44], [2.77, 4.11, 8.85], [8.14, 10.05, 7.52], [5.73, 0.59, 7.58], [9.32, 6.12, 1.85], [4.74, 9.92, 3.54], [5.27, 3.12, 8.42], [3.26, 8.74, 1.07], [3.94, 2.74, 0.58], [4.11, 3.81, 5.59], [6.44, 6.5, 5.55], [4.9, 5.7, 7.45], [1.52, 2.93, 7.02], [7.31, 1.72, 5.87], [3.12, 1.29, 8.47], [1.54, 4.9, 5.28], [0.62, 8.24, 0.52], [1.34, 6.77, 2.34], [10.46, 5.56, 7.17], [2.35, 9.91, 3.79], [3.42, 9.09, 6.89], [4.61, 9.4, 9.26], [9.1, 1.44, 0.36], [4.76, 0.18, 0.83], [8.81, 8.94, 1.37], [7.29, 10.0, 10.05], [2.6, 6.63, 7.12], [7.06, 0.15, 2.57], [10.06, 0.56, 2.53], [7.64, 5.91, 7.79], [2.64, 7.18, 4.54], [1.93, 4.74, 0.58], [4.23, 6.53, 10.05], [7.87, 7.89, 3.76], [0.68, 8.88, 5.9], [1.2, 2.21, 1.54], [10.25, 8.62, 8.45], [6.75, 2.35, 0.54], [7.74, 5.06, 3.83], [3.05, 4.18, 3.02], [5.82, 8.26, 0.74], [6.73, 3.95, 6.33], [3.67, 1.66, 3.2], [6.13, 8.25, 7.78], [0.95, 0.23, 9.74], [7.89, 2.31, 8.65], [8.57, 4.09, 10.56], [9.73, 3.53, 5.63], [9.26, 10.33, 5.27], [5.49, 7.67, 3.35], [0.58, 2.71, 9.52], [8.17, 7.0, 10.12], [0.3, 5.91, 9.61], [3.71, 0.83, 5.65], [3.77, 6.43, 1.94], [8.85, 7.85, 6.38], [5.82, 2.95, 3.46], [2.32, 8.05, 9.28], [9.94, 5.99, 4.58], [0.75, 1.68, 4.43], [6.62, 5.84, 1.6], [8.94, 3.0, 3.08], [0.47, 4.22, 3.04], [0.2, 0.76, 7.13]], "Si": [[3.6, 0.33, 4.15], [4.57, 9.32, 0.27], [10.54, 4.96, 5.72], [8.06, 2.59, 10.2], [6.4, 5.44, 6.87]]}}, "density": {"method": "The volume that VASP's r²SCAN+rVV10 gave after the learned potential's quench.", "known_error": "It was 4% from the measured density (root mean square) in 45 oxide glasses and dense films.", "g_per_cm3": 4.64}, "thermal_conductivity": {"method": "Calculated by the harmonic theory of Allen and Feldman, in r²SCAN+rVV10 without spin, by our plane-wave PAW DFT code. That relaxed the cell's atoms again at its volume, to 0.003 eV/Å, and found its force constants by perturbation theory, at 500 eV and Γ. They were interpolated to 4×4×4 wavevectors, with the long-ranged forces of the Born charges. A mode's diffusivity sums its couplings to the others by the heat flux, and we gave that sum's delta function a Gaussian's standard deviation of 1.4 meV, which is four spacings of the lower half of the modes. The modes have Bose–Einstein statistics, and the structure is frozen at every temperature. Anharmonicity, the long free paths of sound waves, any electrons' heat and a film's interfaces are left out.", "known_error": "It usually reads low, and it failed its check on films. For about 55 bulk oxide glasses at room temperature, it gave a median 0.8 of the measured value, and 0.65 to 1.1 for eight in ten. About a quarter of those were measured as diffusivities, which we multiplied by our own heat capacities. For 19 oxide and nitride films the median was 0.8 too, but that range was 0.5 to 1.6, and it predicted the changes between one laboratory's films no better than assuming none. In–Zn and In–Ga–Zn oxides read 0.45 to 0.75, and no oxide of Hf or Zr could be checked. Other temperatures are nearly unchecked, and the cold values can be much lower still, as Si₃N₄'s was at 100 K.", "at_300_k_w_per_m_k": 1.06, "along_x_y_and_z_at_300_k_w_per_m_k": [0.981, 1.11, 1.08], "by_temperature_w_per_m_k": {"100 K": 0.44, "150 K": 0.666, "200 K": 0.838, "250 K": 0.964, "300 K": 1.06, "400 K": 1.18, "500 K": 1.25, "600 K": 1.29}}, "dielectric_response": {"method": "Perturbation theory in r²SCAN+rVV10 by our DFT code, on a shifted 2×2×2 mesh, with the ions' part from the harmonic modes at Γ. One soft mode can dominate that part in a cell.", "known_error": "These weren't themselves checked against measurements. In 356 oxide cells both constants were a median 2% above those of a method in VASP, whose static constant erred by about 25% against measured oxides. That one was 1.6 to 1.8 times too high for five of nine films with much La or Zr, and only 0.4 to 0.6 of the four highest measured constants, those of Nb₂O₅, SrTa₂O₆, LaLuO₃ and a bismuth borate.", "electronic_dielectric_constant": 3.09, "static_dielectric_constant": 11.3, "mean_born_charges_e": {"Al": 2.84, "Hf": 4.57, "O": -1.96, "Si": 3.42}}, "run_times": ["r²SCAN+rVV10 relaxation, perturbation theory with a field and Allen–Feldman sums in our DFT code (104 atoms): 593 s on 16 vCPUs (AMD EPYC)."]}